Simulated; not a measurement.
{"formula": "Au", "space_group": "I4/mmm", "property": "electric field gradients and quadrupole couplings", "method": {"name": "r²SCAN", "program": "dft", "known_error": "These runs use's own PAW data, which differ from the ground state's."}, "notes": ["The gradients are for atoms at rest. Vzz is the tensor's principal value of largest size. A coupling is the size of eQVzz/h, for the isotope's tabulated quadrupole moment Q (Stone, IAEA, INDC(NDS)-0833, 2021).", "Spin–orbit coupling is left out, which can move the gradients at and beside Au. In our tests it moved some heavy elements' by next to nothing, and Bi's in Bi₂Se₃ by over half."], "caution": "The crystal's structure or ground state is in some doubt; see the notes after the results.", "structure": {"cell": {"a": 3.505, "c": 2.885}, "sites": [["Au", "2a", 0, 0, 0]], "relaxed_in": "r²SCAN", "starting_structure": "a calculated one from the Open Quantum Materials Database"}, "values": {"sites": {"Au": {"Vzz_1e21_V_per_m2": -4.67, "asymmetry": 0.0, "Vzz_axis": "along c (towards a neighbouring Au)", "isotope": "197Au", "quadrupole_coupling_size_MHz": 61.7, "highest_NQR_line_MHz": 30.9}}}, "ground_state": {"method": "r²SCAN", "program": "dft", "energy_above_hull_meV_per_atom": 9, "magnetic_order": "none"}, "notes_on_the_results": {"notes": ["By Löwdin's projections in the DFT code, Au's d orbitals hold 9.77 electrons, and dxy + dx²−y² − (dxz + dyz)/2 − dz² is +0.01, with z along the axis of Vzz. These counts move charge from anions to cations, so they compare only between sites with like neighbours, and to about 0.03 electron. A positive imbalance makes Vzz more positive, but uneven p orbitals, which aren't counted, often outweigh it.", "The gradient at Au is less sure than the known error says. Those of linear gold(I) were 11 to 38% too small, and those of square-planar gold(III) up to 1.9 mm/s off, most of all where the measured one is near zero.", "The remaining notes are on the crystal's structure and ground state.", "Another structure of this formula, one from the Materials Project in space group Fm-3m, lies 9 meV per atom below the crystal."]}, "run_times": {"this_property": ["r²SCAN single point with electric field gradients (1 atom, 39×39×39 k-mesh): 25 s on 4 vCPUs (Intel Xeon).", "r²SCAN single point with electric field gradients on a coarser k-mesh as a check (1 atom, 28×28×28 k-mesh): 14 s on 4 vCPUs (Intel Xeon).", "r²SCAN single point (1 atom, 23×23×23 k-mesh): 7 s on 4 vCPUs (AMD EPYC).", "Together these used 3.1 vCPU-minutes."]}}